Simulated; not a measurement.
{"formula": "Y2Ti3O9", "space_group": "Pnma", "property": "lattice thermal conductivity", "of": {"temperature_K": 300}, "method": {"name": "harmonic phonons by finite displacements in r²SCAN", "program": "Our DFT code for the forces and phonopy 4.13 for the interpolation, with our own scripts for the force constants and sums", "known_error": "In our tests of r²SCAN, 11 of 136 crystals with a measured structure had an imaginary mode, and in 7 crystals whose lowest mode was at 20i to 73i cm⁻¹, VASP's lay within 9 cm⁻¹ of it."}, "notes": ["The remaining notes are on the crystal's structure and ground state.", "The gap in r²SCAN is typically 20 to 30% too narrow, by our tests."], "caution": "Some of these results are doubtful; see the notes after them.", "structure": {"cell": {"a": 16.378, "b": 7.613, "c": 5.265}, "sites": [["Y", "4c", 0.0167, 0.25, 0.4902], ["Y", "4c", 0.1864, 0.25, 0.0166], ["Ti", "4a", 0, 0, 0], ["Ti", "8d", 0.1662, 0.5074, 0.5046], ["O", "4c", 0.1546, 0.25, 0.6036], ["O", "4c", 0.33, 0.25, 0.9377], ["O", "4c", 0.492, 0.25, 0.587], ["O", "8d", 0.062, 0.5307, 0.6861], ["O", "8d", 0.0958, 0.0664, 0.2081], ["O", "8d", 0.242, 0.534, 0.7724]], "relaxed_in": "r²SCAN", "starting_structure": "a calculated one from the Materials Project"}, "values": {"conductivity_W_per_m_K": null}, "ground_state": {"method": "r²SCAN", "program": "our DFT code", "energy_above_hull_meV_per_atom": 52, "magnetic_order": "none"}, "notes_on_the_results": {"notes": ["No conductivity was calculated, since the Boltzmann equation needs every phonon to be real.", "There are imaginary modes at 4 of the 8 wavevectors that were calculated. The lowest calculated mode is 109i cm⁻¹ at Γ. It has 84% of its kinetic energy on Ti and 15% on O, and moves the atoms mostly along b. Ti moves furthest. So the crystal would distort at 0 K, unless zero-point motion prevents it. Heat can make such a structure stable, which harmonic phonons can't show."]}, "run_times": {"this_property": ["Our DFT code, r²SCAN single point, 208 runs: from 24 s (56 atoms, 48 k-points) to 5.2 min (112 atoms, 24 k-points) on 16 vCPUs, summing to 7.1 h.", "Our DFT code, r²SCAN DFPT permittivity and Born charges with their ground state (56 atoms, 24 k-points, further k-points of its own for the field's response): 41 s on 16 vCPUs (AMD EPYC).", "phonopy, phonon spectrum and thermal properties from given force constants (56 atoms): 43 s on 4 vCPUs (Intel Xeon).", "phonopy, phonon density of states from given force constants (56 atoms): 4 s on 4 vCPUs (Intel Xeon).", "Together these used 114 vCPU-hours."]}}